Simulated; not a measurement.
{"formula": "Bi2O3", "space_group": "P-42_1c", "property": "point defect", "of": {"defect": "Bi vacancy"}, "method": {"name": "r²SCAN supercell at one k-point, searched from several starting structures in PBEsol, corrected for its size, and set against HSE06's band edges", "program": "VASP 6.6.1, with our DFT code for the band edges and the permittivity, and pydefect 0.10.1 for the correction", "known_error": "This sort of defect wasn't checked systematically, but donors' levels deeper than 0.1 eV were 0.4 eV from measured ones on average, and anion vacancies' 0.6 eV; formation energies were 0.5 eV off for Schottky and Frenkel pairs, nearly all in halides, and a like calculation of neutral oxygen vacancies was 0.8 eV off."}, "notes": ["Charges from +3 to −3 were calculated, in a supercell of 60 atoms whose images lie 9.7 Å apart. There, at one mean-value k-point, away from Γ, VASP relaxed 52 defect structures with PBEsol, and then, with r²SCAN, the best at each charge that the defect held. A relaxation stops, often at its first step in the second functional, once it is predicted to gain under 4 meV more in the first or 8 meV in the second, and that gain is counted. One that runs out of steps may have up to 50 meV left. The size correction (after Kumagai and Oba) uses a static permittivity of 19 to 42 by axis.", "The band edges are HSE06's, by our DFT code, 2.7 eV apart. Aligned by the mean electrostatic potential, HSE06's valence-band top lies 0.48 eV below r²SCAN's, and its conduction-band bottom 0.14 eV above r²SCAN's, whose gap is 2.05 eV with the supercell's settings. These values leave out spin–orbit coupling, which narrows the ground state's gap by 0.17 eV. Unless it is said below, a deep level stays put while those edges move, so its depth changes by that edge's shift.", "Each charge's spin was chosen at a k-point that splits degenerate levels, and in PBEsol unless another came close there, so a higher one may be the true one. Only the nearest neighbours are listed, so longer bonds may be left out.", "The remaining notes are on the crystal's structure and ground state.", "A real form can lie above another if it is made at high pressure or temperature. DFT can also misrank two forms, as r²SCAN puts rutile above anatase, and hcp Co above bcc.", "With spin–orbit coupling a gap in r²SCAN is usually too narrow, so it needn't be nearer the real one than the gap without."], "caution": "Some of these results are doubtful; see the notes after them.", "structure": {"cell": {"a": 7.851, "c": 5.637}, "sites": [["Bi", "8e", 0.0271, 0.2586, 0.243], ["O", "4d", 0, 0.5, 0.4018], ["O", "8e", 0.1794, 0.2111, 0.5467]], "relaxed_in": "r²SCAN", "starting_structure": "a measured one from the Crystallography Open Database"}, "values": {"stable_charges": null, "transition_levels": null, "formation_energy_with_fermi_level_at_valence_band_top_eV": null, "formation_energy_with_fermi_level_in_mid_gap_eV": null}, "ground_state": {"method": "r²SCAN", "program": "our DFT code", "energy_above_hull_meV_per_atom": 8, "magnetic_order": "none"}, "notes_on_the_results": {"notes": ["The defect's levels aren't settled, since at a charge of +3 the whole cell rearranged. Started from the same rearrangement, the perfect supercell gains nothing that matters in PBEsol, so the rearrangement is the defect's own, and reaches too far for this cell.", "The study goes on without counting those runs of the defect, so none of the numbers below is settled. As the Fermi level rises through the gap, the defect's charge goes from +3 to +2, then 0, then −3. (+3/+2) lies 0.52 eV above the valence-band top and 2.16 eV below the conduction-band bottom. (+2/0) lies 1.05 eV above the valence-band top and 1.63 eV below the conduction-band bottom. It takes more than one electron at once (negative U), and there the charge +1 lies 0.14 eV higher. (0/−3) isn't settled: at a charge of −2, the search for a trapped hole found only one that has at most a quarter of its orbital on any one atom, and whose depth this method can't give. Such a carrier can still be a small polaron that one atom shares with its neighbours. By r²SCAN or r²SCAN+rVV10, with the self-interaction taken out, most that we examined had over two thirds of their orbital on seven atoms. Whatever that state's energy, the charges −1 and −3 cross 1.36 eV above the valence-band top and 1.31 eV below the conduction-band bottom. The charge of 0 may not be stable at all, since the state at a charge of −2 may lie lower.", "At a charge of −3, its 4 nearest O (at first 2.11 to 2.38 Å away) move by up to 0.5 Å outwards. At a charge of 0, with one unpaired electron and 91% of the atoms' spin on two O, one O atom nearby moves 1.5 Å, and then has 1 O at 1.37 Å, while one other O atom moves 0.9 Å. At a charge of +2, with one unpaired electron and 86% of the atoms' spin on two O, one O atom nearby moves 2.0 Å, into the empty site, and then has 2 O at 1.32 to 1.45 Å. At a charge of +3, one O atom nearby moves 1.7 Å towards the site, and then has 2 O at 1.38 to 1.42 Å, while one other O atom moves 0.9 Å.", "Formation energy, not settled: 3.72 eV with the Fermi level in mid-gap (1.10 eV at the valence-band top and −0.06 eV at the conduction-band bottom), under the conditions of growth that favour the defect most, with a chemical potential, counted from the element at 0 K, of −1.54 eV for Bi, in equilibrium with O₂ gas at 1000 K and 1 bar. Under the conditions that favour it least, it costs 1.54 eV more. Where the energy is below zero, the defect would form until it had moved the Fermi level.", "At a charge of +2 the defect can capture an electron from the conduction-band bottom, which frees 1.49 eV. Its luminescence isn't settled, since with the atoms held the charge of +1 didn't stay on the defect, so these numbers are only for information. The atoms then rearrange, by 17.2 amu^½ Å in mass-weighted distance, and give 1.81 eV to phonons, which is more than that, so it gives off no light. Of that relaxation, 0.13 eV is the correction for the cell's size, mostly for the ions' polarisation beyond it. The motion and its forces are only those within the cell. An atom moves by 1.5 Å or more, so that distance is too long if a like site lies nearer. By the forces that set off that motion, the phonons' mean energy is 13 meV, and so the Huang–Rhys factor is 138. The two states' parabolas cross 0.01 eV up, which is the classical barrier to capture without light. Any error in HSE06's gap passes into these energies. This capture is at the level (+2/+1), 1.19 eV above the valence-band top and 1.49 eV below the conduction-band bottom. That isn't among the levels above, since the state at a charge of +1 misses being stable by 0.14 eV where it comes nearest. In that state, with two unpaired electrons and 94% of the atoms' spin on two O, one O atom nearby moves 1.7 Å, into the empty site, and then has 1 O at 1.22 Å, while 2 other O atoms move 1.1 Å towards the site.", "At a charge of +3, +1 and −1 at least one starting structure didn't settle, or rearranged the whole cell, and is left out. At a charge of −1 or above, the vacancy's holes can bond the anions around it in many ways. So further starting structures brought those anions together, or moved one towards the empty site. The most promising new structures, if any, were also relaxed in r²SCAN, and count where it finds them clearly lower. A still lower one isn't ruled out.", "These further numbers aren't settled. Another state at a charge of +3 isn't counted, since the whole cell rearranged. A state at a charge of −2 isn't counted, since a carrier might trap itself more deeply. If they are counted, then by r²SCAN's own states, at +3, +2, +1, 0, −1, −2 and −3, (+3/0) lies 1.07 eV above the valence-band top, the metastable (−2/−3) lies 1.08 eV above the valence-band top and (0/−3) lies 1.26 eV below the conduction-band bottom. At a charge of −2 the search for a trapped hole found one that is bound by 1.00 eV, but only 20% of it lies on its leading atom. The distortion that traps the hole costs 0.96 eV, so that its light would peak at 0.72 eV.", "The remaining notes are on the crystal's structure and ground state.", "The crystal lies 8 meV per atom above another structure of this formula, a measured one (COD 1526458) in space group P2_1/c.", "Without spin–orbit coupling, a wide gap in r²SCAN of an oxide of Bi is typically within about 10% of the measured edge of absorption."]}, "run_times": {"this_property": ["Our DFT code, r²SCAN single point (20 atoms, 24 k-points): 14 s on 4 vCPUs (AMD EPYC).", "Our DFT code, HSE06 single point (20 atoms, 36 k-points): 66 s on 16 vCPUs (AMD EPYC).", "Our DFT code, r²SCAN single point with band energies (20 atoms, 54 k-points, bands at 4 k-points): 16 s on 4 vCPUs (AMD EPYC).", "Our DFT code, r²SCAN DFPT Γ-point phonons, permittivity and Born charges with their ground state (20 atoms, 48 k-points, further k-points of its own for the field's response): 80 s on 16 vCPUs (AMD EPYC).", "pydefect, finite-size charge corrections, 71 runs: 2 to 5 s each on 4 vCPUs, summing to 3.1 min.", "Its runs, timed or not, include those on the perfect crystal, and any on an element, but not those behind its hull of competing phases."]}}